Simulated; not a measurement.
{"formula": "LuFeO3", "space_group": "Pnma", "property": "the gap and the moments in HISS, a hybrid with two range separations", "method": {"name": "a middle-range hybrid, starting from the crystal as relaxed in r²SCAN+U (U = 2.5 eV on Fe)", "program": "dft", "run_in": "HISS", "in_general": "HISS has exact exchange only at middle range (Lucero et al., 2012). Spin–orbit coupling and zero-point motion are left out. Allowing for those, in our tests it usually beat HSE06 in main-group semiconductors above 1.5 eV (tetrahedral ones mostly within 0.3), copper and silver halides, and wide-gap ionic crystals, though there it stays too narrow. Narrower gaps were too wide, and transition-metal oxides' by up to 3 eV. The DFT code gives the levels and the moments, and our own scripts find the band edges among them.", "caveats": ["The authors of HISS fitted its three parameters partly to the band gaps of a small set of solids, and this crystal may have been among them."]}, "notes": ["The DFT code calculated the crystal as relaxed in r²SCAN+U, with no atom moved and in its magnetic order, in HISS, which has exact exchange only at middle range, on PBE: at most 36%, where two electrons are 0.8 Å apart, and none where they meet or are far apart."], "values": {"band_gap_by_HISS_in_eV": 4.7, "excess_of_the_least_direct_gap_over_the_band_gap_by_HISS_in_eV": 0}, "structure": {"cell": {"a": 5.553, "b": 7.588, "c": 5.204}, "sites": [["Lu", "4c", 0.0717, 0.25, 0.478], ["Fe", "4a", 0, 0, 0], ["O", "4c", 0.4519, 0.25, 0.6244], ["O", "8d", 0.1933, 0.5633, 0.6896]], "relaxed_in": "r²SCAN+U (U = 2.5 eV on Fe)", "starting_structure": "a measured one from the Crystallography Open Database"}, "notes_on_the_results": {"notes": ["Band gap (HISS): 4.70 eV, direct, at the zone-boundary point k = (0, 0.5, 0.5). r²SCAN+U's own gap is 2.74 eV, and direct. Here k is in the reciprocal axes of the conventional cell.", "Moments in HISS: Fe 4.06 (3.93 before) μB, with a net moment of 0.00 μB per formula unit."]}, "run_times": {"this_calculation": ["HISS single point with band energies (20 atoms, 32 k-points, bands at 2 k-points, spin-polarised): 2.6 min on 16 vCPUs (AMD EPYC)."]}}